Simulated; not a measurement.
{"formula": "Y5GeTe5", "space_group": "C2/m", "property": "Bader charges", "method": {"name": "r²SCAN+rVV10, with Bader's analysis of the density", "program": "our DFT code", "known_error": "In our tests on over 100 crystals, our DFT code's and VASP's mean charges of an element differed by 0.01 e in the median, and by about 0.3 e at most, in perchlorates, where our DFT code's match a calculation with all the electrons."}, "notes": ["Sites are numbered by element in the order of the structure's list, and are given only where an element's atoms differ by 0.05 e or more.", "A Bader charge is not an oxidation state: in a salt it's usually smaller, and in an alloy it also counts how the atoms share the space.", "Our own script averages the atoms' charges, and gives any maximum of the density on a bond between two like atoms of a non-metal or metalloid to those atoms.", "Electrons between the atoms, as in an electride, count as an atom's unless the density has a maximum there.", "The values leave out spin–orbit coupling."], "structure": {"cell": {"a": 13.63, "b": 6.091, "c": 8.575, "beta": 108.66}, "sites": [["Y", "2a", 0, 0, 0], ["Y", "4i", 0.3433, 0, 0.16], ["Y", "4i", 0.3439, 0, 0.6822], ["Ge", "2b", 0, 0.5, 0], ["Te", "2d", 0, 0.5, 0.5], ["Te", "4i", 0.1644, 0, 0.8258], ["Te", "4i", 0.1713, 0, 0.3365]], "relaxed_in": "r²SCAN+rVV10", "starting_structure": "a calculated one from the Alexandria database"}, "values": {"mean_charges_e": {"Y": 1.77, "Ge": -2.13, "Te": -1.34}, "charges_of_unlike_sites_e": {"Te1": -1.28, "Te2": -1.37, "Te3": -1.35}, "mean_basin_volumes_Å3": {"Y": 16.6, "Ge": 37.4, "Te": 43.4}}, "ground_state": {"method": "r²SCAN+rVV10", "program": "our DFT code", "energy_above_hull_meV_per_atom": 0, "magnetic_order": "none"}, "run_times": {"this_property": ["Our DFT code, r²SCAN+rVV10 single point with Bader charges (11 atoms, 288 k-points): 22 s on 16 vCPUs (AMD EPYC)."]}}